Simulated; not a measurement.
{"formula": "CrIrCl6", "space_group": "C2", "property": "band gap", "method": {"name": "HSE06, without phonons or spin–orbit coupling, but for the values that name the coupling", "program": "dft", "known_error": "In our tests on 44 magnetic insulators of 3d metals, HSE06 missed the measured gap, mostly an edge of absorption, by 0.7 eV on average, and was usually too wide."}, "notes": ["The least direct gap is taken within one spin.", "Excitations within a partly filled d shell can absorb light far below this gap.", "That is with the moments along c, and is only an estimate, since a magnet's band edges may be other states in the two methods.", "Coordinates of k are in the reciprocal axes of the conventional cell.", "The remaining notes are on the crystal's structure and ground state.", "r²SCAN+U+rVV10 can choose the wrong magnetic order, or give one to a crystal that really has none."], "caution": "The crystal's structure or ground state is in some doubt; see the notes after the results.", "structure": {"cell": {"a": 5.96, "b": 10.318, "c": 6.052, "beta": 108.43}, "sites": [["Cr", "2a", 0, 0, 0], ["Ir", "2a", 0, 0.3332, 0], ["Cl", "4c", 0.2246, 0.1669, 0.2334], ["Cl", "4c", 0.2507, 0.341, 0.7684], ["Cl", "4c", 0.2518, 0.9919, 0.7685]], "relaxed_in": "r²SCAN+U+rVV10 (U = 1 eV on Cr)", "starting_structure": "a calculated one from the Open Quantum Materials Database"}, "values": {"band_gap_eV": 2.86, "gap_type": "indirect", "valence_top_at": "zone-boundary point k = (0, 1, 0)", "conduction_bottom_at": "zone-boundary point k = (0, 1, 0.5)", "least_direct_gap_eV": 2.93, "least_direct_gap_at": "zone-boundary point k = (0, 1, 0)", "band_gap_with_spin_orbit_eV": 2.73, "sizes_of_the_largest_moments_within_atomic_spheres_μB": {"Cr": 2.77}}, "ground_state": {"method": "r²SCAN+U+rVV10", "program": "dft", "energy_above_hull_meV_per_atom": 5, "band_gap_eV": 1.7, "band_gap_with_spin_orbit_eV": 1.57, "magnetic_order": "ferromagnetic", "kind_of_order_is_decided_in_this_method": false}, "notes_on_the_results": {"notes": ["Both edges belong to the majority spin.", "The gap with spin–orbit coupling is HSE06's, less the 0.13 eV that the coupling takes from the gap in r²SCAN+U+rVV10 on this structure.", "The remaining notes are on the crystal's structure and ground state.", "The magnetic order is undecided, since the lowest states are too close to rank with confidence.", "The gap depends on the order: in r²SCAN+U+rVV10 and on the same k-points, another state, with opposed spins and no net moment, has a gap that is 0.11 eV wider."]}, "run_times": {"this_property": ["HSE06 single point with band energies (8 atoms, 36 k-points, bands at 6 k-points, spin-polarised): 20 s on 16 vCPUs (Intel Xeon)."]}}